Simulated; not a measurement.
{"formula": "C17H15N3O4S", "space_group": "P-1", "property": "orbital make-up of the electronic states", "method": {"name": "r²SCAN+rVV10, with Löwdin's projections of the states", "program": "our DFT code", "known_error": "In our tests on 61 crystals, our DFT code and VASP agreed within 0.05 eV on a centre and 1 point on a share nine times in ten, but another choice of orbitals often changes a share by 10 to 60% of itself, and typically moves a centre by 0.1 eV, or by 0.3 for an early metal's d and 0.7 for a metal's p."}, "notes": ["Our DFT code projects the states on free atoms' orbitals, made orthogonal by Löwdin's method, and our own script averages over energy, so counts and shares are approximate.", "A shell's centre is the mean energy of the middle 80% of its filled states, over all its element's atoms, and its marks are the means around their 10% and 90% points. Its count includes its share of the bonds, so a formally empty shell has one too.", "Energies are from the valence-band top, and states are counted down to −12 eV. A shell may have gaps between its marks, so its centre is a mean and needn't be a level. Weight in a distant band can pull a mark far out, and the centre too.", "The shares of the highest filled and the lowest empty state are means over any states that are degenerate with them. Those within 0.3 eV can differ, since a flatter band nearby can outweigh that state.", "The rest of the states lies in shells that aren't named, such as most elements' outer s, or in no orbital, as between the atoms.", "The remaining notes are on the crystal's structure and ground state.", "In a crystal of molecules, the gap in r²SCAN+rVV10 was typically 35 to 45% narrower than by G₀W₀ in our tests."], "caution": "Some of these results are doubtful; see the notes after them.", "structure": {"cell": {"a": 7.159, "b": 9.186, "c": 12.96, "alpha": 67.66, "beta": 85.75, "gamma": 73.79}, "sites": [["C", "2i", 0.0143, 0.2734, 0.2995], ["C", "2i", 0.0929, 0.1124, 0.3527], ["C", "2i", 0.0783, 0.6198, 0.643], ["C", "2i", 0.185, 0, 0.2951], ["C", "2i", 0.2084, 0.3857, 0.6145], ["C", "2i", 0.2077, 0.7996, 0.9095], ["C", "2i", 0.2216, 0.5253, 0.5205], ["C", "2i", 0.2678, 0.3507, 0.9862], ["C", "2i", 0.2791, 0.2278, 0.6157], ["C", "2i", 0.2791, 0.288, 0.9029], ["C", "2i", 0.3124, 0.5082, 0.4256], ["C", "2i", 0.3692, 0.2118, 0.521], ["C", "2i", 0.3862, 0.3494, 0.4293], ["C", "2i", 0.3794, 0.8345, 0.058], ["C", "2i", 0.3865, 0.7719, 0.9745], ["C", "2i", 0.4346, 0.3198, 0.0474], ["C", "2i", 0.4548, 0.1936, 0.8809], ["H", "2i", 0.0911, 0.0599, 0.4432], ["H", "2i", 0.0224, 0.3278, 0.2099], ["H", "2i", 0.1035, 0.9101, 0.3084], ["H", "2i", 0.0794, 0.872, 0.9357], ["H", "2i", 0.1303, 0.4222, 1.0033], ["H", "2i", 0.1931, 0.0658, 0.2056], ["H", "2i", 0.2243, 0.8611, 0.8202], ["H", "2i", 0.185, 0.682, 0.9205], ["H", "2i", 0.2649, 0.121, 0.686], ["H", "2i", 0.3314, 0.9297, 0.3307], ["H", "2i", 0.2413, 0.9056, 0.0756], ["H", "2i", 0.3274, 0.6122, 0.3528], ["H", "2i", 0.4274, 0.0916, 0.5186], ["H", "2i", 0.427, 0.3693, 0.1118], ["H", "2i", 0.4622, 0.1426, 0.8173], ["O", "2i", 0.0534, 0.183, 0.8153], ["O", "2i", 0.0922, 0.57, 0.1395], ["O", "2i", 0.4582, 0.8161, 0.6654], ["O", "2i", 0.4779, 0.5575, 0.7422], ["N", "2i", 0.1145, 0.4475, 0.6928], ["N", "2i", 0.1403, 0.6659, 0.541], ["N", "2i", 0.49, 0.3236, 0.3341], ["S", "2i", 0.0689, 0.3296, 0.8248]], "relaxed_in": "r²SCAN+rVV10", "starting_structure": "a measured one from the Crystallography Open Database"}, "values": {"filled_shells": {"C 2p": {"electrons_per_atom": 2.8, "centre_eV": -4.82, "lower_mark_eV": -9.3, "upper_mark_eV": -1.1}, "H 1s": {"electrons_per_atom": 0.7, "centre_eV": -5.46, "lower_mark_eV": -9.8, "upper_mark_eV": -3.0}, "O 2p": {"electrons_per_atom": 4.6, "centre_eV": -3.94, "lower_mark_eV": -8.1, "upper_mark_eV": -1.6}, "N 2p": {"electrons_per_atom": 3.0, "centre_eV": -5.4, "lower_mark_eV": -9.8, "upper_mark_eV": -1.2}, "S 3p": {"electrons_per_atom": 1.5, "centre_eV": -7.8, "lower_mark_eV": -10.7, "upper_mark_eV": -4.7}}, "shares_within_0.3_eV_of_the_valence_band_top_percent": {"C 2p": 80, "N 2p": 14, "H 1s": 3, "O 2p": 2, "the rest": 1}, "shares_within_0.3_eV_of_the_conduction_band_bottom_percent": {"O 2p": 40, "C 2p": 29, "N 2p": 27, "the rest": 3}, "shares_of_the_highest_filled_state_percent": {"C 2p": 81, "N 2p": 14, "H 1s": 2, "O 2p": 2, "the rest": 1}, "shares_of_the_lowest_empty_state_percent": {"O 2p": 37, "C 2p": 33, "N 2p": 26, "H 1s": 1, "the rest": 3}}, "ground_state": {"method": "r²SCAN+rVV10", "program": "our DFT code", "energy_above_hull_meV_per_atom": 319, "magnetic_order": "none"}, "notes_on_the_results": {"notes": ["What a shell has below the lowest energy that is counted, as in the 2s bands of N, O and F, is left out, so its count can be short. That limit may run through a band here, so the marks and centres of S 3p may depend on it.", "The remaining notes are on the crystal's structure and ground state.", "Its volume ends 9% smaller than in the measured structure from which it began. The calculation leaves out thermal and zero-point expansion."]}, "run_times": {"this_property": ["Our DFT code, r²SCAN+rVV10 single point with density of states (80 atoms, 36 k-points, 280-point k-mesh for the density of states): 4.0 min on 16 vCPUs (Intel Xeon)."]}}